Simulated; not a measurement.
{"formula": "Mg2CdZnS4", "space_group": "I-42m", "property": "surface energy and band edges", "of": {"face": "(1 0 1)", "terminations": ["half a plane of S, with Cd at 0.71 Å beneath it as cut", "half a plane of S, with Mg at 0.56 Å beneath it as cut"]}, "method": {"name": "r²SCAN on a slab, with HSE06 for the band edges that are marked so", "program": "dft", "known_error": "In our tests on ten faces, ionisation energies were on average 0.4 eV off in HSE06 and 0.8 in r²SCAN, and up to 1.1 and 1.7 too low (MgO), and seven faces' affinities 0.3 and 0.4 eV off on average, and up to 0.9 and 1.2; the surface energy is untested."}, "notes": ["The band edges are the crystal's own, and leave out the face's states in the gap, which either side may hold.", "The cut leaves half of one plane on each side, and a face that ends in a whole plane can have very different values.", "The cut breaks 5.6 Mg–S (2.45 Å), 4.2 Cd–S (2.55 Å) and 1.4 Zn–S (2.35 Å) bonds per nm², for the two new faces together.", "The slab's two sides differ, so its energy and stress are their means, and any pair of numbers is in the order of the terminations.", "The slab is bare and stoichiometric. A learned potential (PET-OMat) chose its cut and starting positions, from which r²SCAN relaxed it, with its middle held. A reconstruction may have been missed.", "The remaining notes are on the crystal's structure and ground state.", "The gap in r²SCAN is typically 20 to 30% too narrow, by our tests."], "caution": "Some of these results are doubtful; see the notes after them.", "structure": {"cell": {"a": 5.669, "c": 11.184}, "sites": [["Mg", "4d", 0, 0.5, 0.25], ["Cd", "2a", 0, 0, 0], ["Zn", "2b", 0, 0, 0.5], ["S", "8i", 0.2348, 0.2348, 0.3748]], "relaxed_in": "r²SCAN", "starting_structure": "a calculated one from the Alexandria database", "slab": {"atoms": 64, "thickness_A": 20.2, "surface_cell": {"a": 5.67, "b": 12.54, "gamma": 90.0}}}, "values": {"mean_surface_energy_J_per_m2": 0.77, "ionisation_energy_eV": [6.09, 6.7], "electron_affinity_eV": [3.18, 3.79], "ionisation_energy_hse06_eV": [6.48, 7.12], "electron_affinity_hse06_eV": [3.02, 3.66], "filled_surface_states_above_valence_top_eV": 0.23, "mean_tensile_surface_stress_averaged_over_directions_N_per_m": 0.2, "outer_atoms_move_out_from_slab_middle_A": [{"S": 0.07}, {"S": 0.0}]}, "ground_state": {"method": "r²SCAN", "program": "dft", "energy_above_hull_meV_per_atom": 22, "magnetic_order": "none"}, "notes_on_the_results": {"notes": ["Relaxing forms new Cd–S bonds of 2.33 Å in place of severed ones.", "It moves Cd atoms by up to 3.9 Å, so the values are of a face that has rearranged, and may no longer end as it was cut.", "Another cut of this face gives 0.83 J/m², as the mean of its two sides."]}, "run_times": {"this_property": ["The learned potential PET-OMat, first guess at the structure, which DFT may not use (8 atoms): 13 s on 4 vCPUs (AMD EPYC).", "The learned potential PET-OMat, screening and relaxations of candidate slabs, 3 runs (at most 128 atoms): from 51 s (1 face) to 4.3 min (13 faces) on 16 vCPUs (AMD EPYC), summing to 6.3 min.", "r²SCAN relaxation in a fixed cell, 8 runs (cell with vacuum): from 14 s (24 atoms, 9 k-points, 4 steps) to 96 s (48 atoms, 6 k-points, 15 steps) on 16 vCPUs (AMD EPYC), summing to 6.5 min.", "r²SCAN single point, 16 runs: from 15 s (48 atoms, 3 k-points, cell with vacuum) to 3.8 min (64 atoms, 50 k-points, cell with vacuum) on 16 vCPUs (AMD EPYC), summing to 16 min.", "r²SCAN single point, 7 runs: from 9 s (8 atoms, 54 k-points) to 38 s (48 atoms, 3 k-points, cell with vacuum) on 4 vCPUs (AMD EPYC), summing to 2.5 min.", "r²SCAN single point with band energies, 4 runs (cell with vacuum): from 52 s (40 atoms, 9 k-points, bands at 13 k-points) to 2.5 min (72 atoms, 8 k-points, bands at 18 k-points) on 16 vCPUs (AMD EPYC), summing to 6.6 min.", "r²SCAN single point with band energies (8 atoms, 75 k-points, bands at 1 k-point): 6 s on 4 vCPUs (AMD EPYC).", "HSE06 single point (8 atoms, 75 k-points): 25 s on 16 vCPUs (AMD EPYC).", "HSE06 single point, 4 runs (cell with vacuum): from 2.5 min (24 atoms, 4 k-points) to 34 min (48 atoms, 3 k-points) on 16 vCPUs (AMD EPYC), summing to 71 min.", "Together these used 29 vCPU-hours.", "These runs were for 4 cuts of its faces together."]}}